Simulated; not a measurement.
{"material": "amorphous Sn₆₀Al₄₀ oxide", "nominal_atomic_percent": {"Al": 14.29, "O": 64.29, "Sn": 21.43}, "how_its_cells_were_made": "The learned potential PET-MAD-S 1.6 cooled 6 melts of about 98 atoms (starting temperature 3200 to 3700 K) at 70 to 81 K/ps, with its pressure corrected to DFT's, to 45% of their starting temperature, and then to 300 K in a few ps. VASP, in r²SCAN+rVV10 without spin, then relaxed each glass's atoms and volume at 0 K. Springs kept the hot anions from pairing. So fast a quench leaves more disorder than a real glass has, and the composition may really crystallise or unmix.", "cell": "Number 5 of 6. One cell's values scatter about the glass's.", "atoms_in_the_cell": {"Al": 14, "O": 63, "Sn": 21}, "structure": {"method": "A learned potential's quench, last relaxed in r²SCAN+rVV10 by our DFT code.", "cubic_cell_side_angstrom": 10.459, "positions_angstrom": {"Al": [[2.13, 1.58, 6.34], [3.43, 4.07, 5.55], [0.44, 8.57, 6.38], [5.37, 8.02, 10.35], [5.47, 10.19, 2.46], [6.71, 3.87, 5.95], [2.49, 6.19, 10.43], [5.07, 2.83, 3.68], [7.89, 1.7, 3.9], [4.87, 1.43, 6.66], [3.28, 8.36, 2.18], [1.97, 5.53, 7.34], [8.23, 8.98, 5.42], [0.38, 3.29, 4.3]], "O": [[0.27, 5.5, 7.6], [4.82, 1.81, 9.77], [3.14, 4.23, 7.48], [6.68, 2.89, 4.44], [10.13, 2.28, 0.43], [3.91, 7.25, 0.78], [9.37, 2.37, 4.96], [3.98, 9.9, 1.34], [8.4, 9.76, 7.2], [5.31, 6.97, 8.69], [10.17, 9.86, 5.27], [2.72, 1.79, 1.22], [8.16, 4.47, 9.99], [9.24, 0.05, 9.85], [4.58, 1.22, 3.09], [4.4, 8.98, 3.58], [6.6, 9.07, 9.23], [1.42, 8.01, 4.84], [10.27, 4.97, 4.9], [1.39, 7.65, 0.28], [1.02, 4.41, 2.86], [1.65, 10.43, 9.7], [0.96, 2.02, 3.07], [3.99, 9.13, 9.22], [1.76, 3.06, 5.46], [1.8, 2.83, 9.57], [4.33, 7.52, 6.15], [3.44, 4.68, 0.41], [7.54, 5.44, 5.23], [8.33, 8.41, 3.6], [4.87, 10.14, 6.41], [0.17, 7.16, 2.72], [7.3, 2.11, 0.2], [3.83, 4.15, 3.61], [8.56, 5.66, 1.97], [2.53, 6.58, 8.69], [9.91, 10.35, 2.14], [6.78, 8.11, 6.0], [2.93, 6.67, 2.89], [2.13, 9.0, 6.98], [5.68, 4.11, 9.1], [7.79, 0.33, 5.05], [0.95, 5.13, 0.3], [5.77, 3.87, 2.08], [0.07, 8.5, 8.2], [6.36, 6.47, 0.5], [8.23, 6.9, 8.22], [6.17, 8.83, 1.42], [5.85, 6.53, 3.16], [8.81, 7.88, 0.43], [9.05, 2.11, 8.1], [4.3, 2.45, 5.36], [6.37, 2.27, 7.09], [1.9, 9.45, 2.7], [5.16, 4.81, 5.86], [8.64, 2.63, 2.5], [7.7, 4.41, 7.42], [9.47, 7.61, 5.86], [0.67, 1.04, 7.21], [2.48, 0.39, 5.02], [2.47, 5.63, 5.61], [3.38, 1.57, 7.62], [7.06, 0.63, 2.55]], "Sn": [[7.32, 2.84, 8.8], [2.56, 0.88, 3.02], [0.28, 1.44, 9.17], [8.64, 8.79, 8.96], [3.31, 9.03, 5.31], [7.43, 7.41, 2.07], [3.49, 0.5, 10.2], [9.15, 5.74, 6.49], [1.94, 8.54, 8.94], [3.75, 3.37, 9.12], [5.84, 6.54, 5.16], [4.43, 5.42, 2.11], [10.44, 9.03, 3.41], [9.22, 0.99, 6.39], [1.27, 3.23, 1.22], [1.31, 6.07, 4.03], [8.62, 0.93, 1.17], [5.51, 8.63, 7.55], [10.17, 6.52, 0.89], [7.62, 3.91, 1.39], [6.85, 5.77, 9.08]]}}, "density": {"method": "The volume that VASP's r²SCAN+rVV10 gave after the learned potential's quench.", "known_error": "It was 4% from the measured density (root mean square) in 45 oxide glasses and dense films.", "g_per_cm3": 5.63}, "thermal_conductivity": {"method": "Calculated by the harmonic theory of Allen and Feldman, in r²SCAN+rVV10 without spin, by our plane-wave PAW DFT code. That relaxed the cell's atoms again at its volume, to 0.003 eV/Å, and found its force constants by perturbation theory, at 500 eV and Γ. They were interpolated to 4×4×4 wavevectors, with the long-ranged forces of the Born charges. A mode's diffusivity sums its couplings to the others by the heat flux, and we gave that sum's delta function a Gaussian's standard deviation of 1.3 meV, which is four spacings of the lower half of the modes. The modes have Bose–Einstein statistics, and the structure is frozen at every temperature. Anharmonicity, the long free paths of sound waves, any electrons' heat and a film's interfaces are left out.", "known_error": "It usually reads low, and it failed its check on films. For about 55 bulk oxide glasses at room temperature, it gave a median 0.8 of the measured value, and 0.65 to 1.1 for eight in ten. About a quarter of those were measured as diffusivities, which we multiplied by our own heat capacities. For 19 oxide and nitride films the median was 0.8 too, but that range was 0.5 to 1.6, and it predicted the changes between one laboratory's films no better than assuming none. In–Zn and In–Ga–Zn oxides read 0.45 to 0.75, and no oxide of Hf or Zr could be checked. Other temperatures are nearly unchecked, and the cold values can be much lower still, as Si₃N₄'s was at 100 K.", "at_300_k_w_per_m_k": 0.896, "along_x_y_and_z_at_300_k_w_per_m_k": [0.925, 0.87, 0.893], "by_temperature_w_per_m_k": {"100 K": 0.415, "150 K": 0.592, "200 K": 0.727, "250 K": 0.825, "300 K": 0.896, "400 K": 0.986, "500 K": 1.04, "600 K": 1.07}}, "dielectric_response": {"method": "Perturbation theory in r²SCAN+rVV10 by our DFT code, on a shifted 2×2×2 mesh, with the ions' part from the harmonic modes at Γ. One soft mode can dominate that part in a cell.", "known_error": "These weren't themselves checked against measurements. In 356 oxide cells both constants were a median 2% above those of a method in VASP, whose static constant erred by about 25% against measured oxides. That one was 1.6 to 1.8 times too high for five of nine films with much La or Zr, and only 0.4 to 0.6 of the four highest measured constants, those of Nb₂O₅, SrTa₂O₆, LaLuO₃ and a bismuth borate.", "electronic_dielectric_constant": 3.8, "static_dielectric_constant": 12.0, "mean_born_charges_e": {"Al": 2.97, "O": -2.01, "Sn": 4.06}}, "run_times": ["r²SCAN+rVV10 relaxation, perturbation theory with a field and Allen–Feldman sums in our DFT code (98 atoms): 373 s on 16 vCPUs (AMD EPYC)."]}